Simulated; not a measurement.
{"formula": "TiFeSi", "space_group": "Amm2", "property": "surface energy and work function", "of": {"face": "(1 0 2)", "terminations": ["FeSi, with Ti at 0.40 Å beneath it as cut", "2 Si, with 2 Ti at 0.22 Å beneath it as cut"]}, "method": {"name": "r²SCAN on a slab", "program": "dft", "known_error": "In our r²SCAN tests on four faces of Fe and Ni, work functions were 0.25 to 1.0 eV too low, and Fe's mean surface energy matched measurement; other magnets' are untested."}, "notes": ["The slab was started in the crystal's magnetic order, and no other was tried at the face.", "The surface stress is rough: in our test on one face of a metal, it went from 0.8 to 1.9 N/m with the mesh and the thickness.", "The moments are sizes, for each element's outermost atoms, however deep those lie. Each is within a sphere whose radius is about 0.4 of its atom's shortest bond, so a change in that bond at the face changes the value by that alone.", "The slab's two sides differ, so its energy and stress are their means, and any pair of numbers is in the order of the terminations.", "The slab is bare and stoichiometric. A learned potential (PET-OMat) chose its cut and starting positions, from which r²SCAN relaxed it, with its middle held. A reconstruction may have been missed, and no other thickness was tried.", "The remaining notes are on the crystal's structure and ground state.", "A non-collinear magnetic order, of which none was calculated, may be lower.", "r²SCAN can give a metal moments that are too large, or that the real one lacks, and can choose the wrong order."], "structure": {"cell": {"a": 3.334, "b": 11.167, "c": 6.374}, "sites": [["Ti", "2a", 0, 0, 0], ["Ti", "4d", 0, 0.2038, 0.3875], ["Fe", "2b", 0.5, 0, 0.3347], ["Fe", "4e", 0.5, 0.1276, 0.7146], ["Si", "2a", 0, 0, 0.5903], ["Si", "4e", 0.5, 0.1663, 0.0894]], "relaxed_in": "r²SCAN", "starting_structure": "a measured one from the Crystallography Open Database", "slab": {"atoms": 108, "thickness_A": 13.8, "surface_cell": {"a": 9.22, "b": 11.17, "gamma": 90.0}}}, "values": {"mean_surface_energy_J_per_m2": 2.24, "work_function_eV": [4.49, 4.56], "mean_tensile_surface_stress_averaged_over_directions_N_per_m": 1.2, "outer_atoms_move_out_from_slab_middle_A": [{"Si": 0.12, "Fe": -0.17}, {"Si": 0.08}], "moment_within_spheres_of_topmost_atoms_μB": [{"Fe": 2.36}, {"Fe": 2.43}], "their_moment_within_spheres_in_the_crystal_μB": [{"Fe": 1.84}, {"Fe": 2.0}]}, "ground_state": {"method": "r²SCAN", "program": "dft", "energy_above_hull_meV_per_atom": 0, "magnetic_order": "antiferromagnetic"}, "notes_on_the_results": {"notes": ["The cut breaks 17.5 Ti–Fe (2.71 to 2.85 Å), 13.6 Ti–Si (2.56 to 2.61 Å), 13.6 Ti–Ti (3.33 to 3.36 Å), 9.7 Fe–Si (2.33 to 2.43 Å) and 3.9 Fe–Fe (2.81 Å) bonds per nm², for the two new faces together.", "The remaining notes are on the crystal's structure and ground state.", "The crystal's structure is within 0.1 Å of space group P-62m.", "The crystal's relaxation began in space group Ima2 with 18 atoms in the primitive cell, and ended within 0.03 Å of the higher symmetry of space group Amm2."]}, "run_times": {"this_property": ["The learned potential PET-OMat, first guess at the structure, which DFT may not use (36 atoms): 16 s on 4 vCPUs (Intel Xeon).", "The learned potential PET-OMat, screening and relaxations of candidate slabs, 4 runs: from 55 s (at most 96 atoms, 1 face) to 2.2 min (at most 96 atoms, 5 faces) on 16 vCPUs, summing to 5.8 min.", "r²SCAN relaxation in a fixed cell, 3 runs (spin-polarised, cell with vacuum): from 76 s (36 atoms, 36 k-points, 5 steps) to 9.2 min (108 atoms, 16 k-points, 6 steps) on 16 vCPUs (AMD EPYC), summing to 16 min.", "r²SCAN single point, 6 runs (spin-polarised): from 2.0 min (36 atoms, 81 k-points, cell with vacuum) to 9.9 min (108 atoms, 30 k-points, cell with vacuum) on 16 vCPUs (AMD EPYC), summing to 25 min.", "Together these used 13 vCPU-hours.", "These runs were for 3 cuts of its faces together."]}}